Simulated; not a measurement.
{"formula": "Sr6ZnIr2O12", "space_group": "C2/m", "property": "relaxed structure and formation energy", "method": {"name": "r²SCAN", "program": "Our DFT code, and our DFT code for spin–orbit coupling, in r²SCAN's locally collinear form", "known_error": "On oxides and halides in our tests, it missed measured formation enthalpies by 0.07 eV per atom and volumes by 1% on average. Its competing phases and elements may have used one too. Put on one zero, their energies agreed within 0.13 meV per atom in nine of ten, but about one magnetic run in fifty ended in another state."}, "notes": ["A learned potential took the relaxation's first steps, and DFT finished it. No distortion of lower symmetry was looked for, except any that an order of spins or orbitals brings, so the crystal may be unstable against one.", "The values with spin–orbit coupling rest on a further run, with no atom moved and the spins started along c. All the others leave it out. In our tests on six compounds, our DFT code and VASP differed by 0.01 eV per atom on average in the coupling's effect on the formation energy.", "The hull is built from a list of measured and predicted phases of these elements, in the same method. Most of those were relaxed by a learned potential and then loosely by DFT, which in a few left the potential's cell as it was.", "In our tests the cohesive energies of 22 transition metals missed by 0.4 eV per atom on average, and a compound carries its elements' errors in proportion.", "A label such as Sr1 counts that element's sites, in the structure's order.", "The formation energy is relative to fcc Sr (ferromagnetic in r²SCAN, unlike the real metal; the moments lower that metal by about 8 meV per Sr atom), hcp Zn, fcc Ir and O₂ molecules.", "Our list of phases has no other structure of this formula, so none was compared.", "The magnetic orders were compared without spin–orbit coupling, which is strong on Ir, and can change which is lowest.", "r²SCAN can choose the wrong magnetic order, or give one to a crystal that really has none."], "caution": "Some of these results are doubtful; see the notes after them.", "structure": {"cell": {"a": 16.703, "b": 5.559, "c": 6.887, "beta": 113.81}, "sites": [["Sr", "4i", 0.1111, 0, 0.7076], ["Sr", "4i", 0.207, 0, 0.293], ["Sr", "4i", 0.452, 0, 0.7134], ["Zn", "2a", 0, 0, 0], ["Ir", "4i", 0.3319, 0, 0.0006], ["O", "4e", 0.25, 0.25, 0], ["O", "4i", 0.0551, 0, 0.3285], ["O", "4i", 0.2801, 0, 0.6794], ["O", "4i", 0.387, 0, 0.3202], ["O", "8j", 0.0873, 0.2597, 0.001]], "relaxed_in": "r²SCAN", "before_relaxation": {"source": "a guess, made by putting other elements into another crystal's structure, and relaxing or resizing it with learned potentials", "space_group": "C2/m", "cell": {"a": 16.659, "b": 5.553, "c": 6.875, "beta": 113.76}, "sites": [["Sr", "4i", 0.111, 0, 0.7071], ["Sr", "4i", 0.2069, 0, 0.2925], ["Sr", "4i", 0.4524, 0, 0.715], ["Zn", "2a", 0, 0, 0], ["Ir", "4i", 0.3298, 0, 0.0003], ["O", "4e", 0.25, 0.25, 0], ["O", "4i", 0.0544, 0, 0.3261], ["O", "4i", 0.279, 0, 0.6788], ["O", "4i", 0.3862, 0, 0.3208], ["O", "8j", 0.088, 0.2621, 0.001]]}}, "values": {"formation_energy_eV_per_atom": -2.274, "energy_above_hull_meV_per_atom": 4, "cohesive_energy_eV_per_atom": 5.16, "band_gap_eV": 0.12, "density_g_per_cm3": 6.63, "volume_Å3_per_atom": 13.93, "magnetic_order": "antiferromagnetic", "kind_of_order_is_decided_in_this_method": true, "net_moment_μB_per_formula_unit": 0.0, "formation_energy_with_spin_orbit_eV_per_atom": -2.286, "band_gap_with_spin_orbit_eV": 0.16, "dimensions_of_bonding": 3, "is_polar": false, "nearest_neighbours_Å": {"Ir–O": 1.9, "Zn–O": 2.05, "Sr–O": 2.39}, "neighbours": {"Sr1, Sr2 and Sr3": "9 O at 2.39 to 2.94 Å", "Zn": "6 O (4 at 2.05 and 2 at 2.07 Å) [ZnO₆ octahedron]", "Ir": "6 O at 1.90 to 2.02 Å [IrO₆ octahedron]", "O1": "2 Ir at 1.95 Å (180° apart) and 4 Sr (2 at 2.76 and 2 at 2.77 Å)", "O2": "1 Zn at 2.07 Å and 5 Sr at 2.39 to 2.79 Å", "O3 and O4": "1 Ir at 2.01 to 2.02 Å and 5 Sr (1 at 2.44 to 2.48 and 4 at 2.79 to 2.94 Å)", "O5": "1 Ir at 1.90 Å, 1 Zn at 2.05 Å (Ir–O–Zn 179°) and 4 Sr at 2.62 to 2.68 Å"}, "shortest_distances_of_other_pairs_Å": {"Sr–Zn": 3.22, "Sr–Ir": 3.34, "Sr–Sr": 3.61, "Ir–Ir": 3.9, "Zn–Ir": 3.95}, "lowest_mixture_of_other_formulas": [{"formula": "Sr3ZnIrO6", "space_group": "R-3c", "share_of_atoms": 0.524, "formation_energy_eV_per_atom": -2.253, "structure_is_from": "the Materials Project"}, {"formula": "Sr3IrO6", "space_group": "P1", "share_of_atoms": 0.476, "formation_energy_eV_per_atom": -2.306, "structure_is_by_analogy": true}], "energy_above_that_mixture_meV_per_atom": 4}, "notes_on_the_results": {"notes": ["Through its 9 O, Sr1 shares faces with 5 Sr, 1 Zn and 3 Ir, edges with 4 Sr, and corners with 8 Sr and 1 Zn. Through its 9 O, Sr2 shares faces with 5 Sr, 1 Zn and 3 Ir, edges with 4 Sr, and corners with 8 Sr and 1 Ir. Through its 9 O, Sr3 shares faces with 5 Sr, 2 Zn and 2 Ir, edges with 4 Sr, and corners with 8 Sr and 1 Ir. Through its 6 O, Zn shares faces with 8 Sr, and corners with 2 Sr and 4 Ir. Through its 6 O, Ir shares faces with 8 Sr, and corners with 2 Sr, 2 Zn and 2 Ir (Ir–O–Ir 180°).", "The relaxed crystal is itself among the listed phases, one built by analogy with a form of Sr₆ZnRu₂O₁₂.", "In its magnetic order, a distortion strains the crystal by up to 0.3% and shifts atoms by up to 0.04 Å, which is averaged out in the structure that is given. Before that averaging, half of Ir has 6 O at 1.90 to 2.03 Å and half has 6 O at 1.87 to 2.02 Å.", "Whether the band gap is direct is left open, since the calculated cell, of 84 atoms, is nearly 12 copies of a smaller one, whose bands it folds together.", "Spin–orbit coupling changes the gap by at most a third, and on average narrows the direct gaps by under a third of the least one, so the bands are taken not to be inverted by it.", "Without a U, the gap in r²SCAN of a compound with moments on an open d shell can be several times too narrow.", "By the formula's charges, its Ir has four 5d electrons, and in an octahedron spin–orbit coupling usually leaves such an ion with no moment (J = 0). So the real crystal may well have no moments on Ir, and no order of them. In our tests K₂OsBr₆ and Ba₂YIrO₆ kept their moments even with the coupling, though both are really non-magnetic (Warzanowski et al., doi:10.1103/PhysRevB.108.125120, 2023; and Hammerath et al., arXiv:1707.06027, 2017).", "The two runs' gaps are 0.16 eV with the coupling and 0.13 eV without it. The gap with the coupling is given as it stands, so its difference from the ground state's own gap includes the change of PAW data. The spins' common axis was held where it started, and another may be lower in energy.", "With spin–orbit coupling, Ir's spin density can point many ways within each atom, and r²SCAN has no unique form for that. The run with it takes the locally collinear form, which follows the spin's direction at each point. The gap and Ir's spin can depend strongly on that choice, and on the code. The projected form, which is our DFT code's default and takes only the spin along one axis, tends to give narrower gaps, and the multicollinear form wider ones. None is known to be the most accurate. We haven't tested this form's energies or densities of states against another code."]}, "run_times": {"relaxation_and_ground_state": ["The learned potential PET-MAD, first guess at the structure, which DFT may not use (21 atoms): 15 s on 4 vCPUs (Intel Xeon).", "Our DFT code, r²SCAN single point (21 atoms, 32 k-points, spin-polarised): 26 s on 4 vCPUs (AMD EPYC).", "Our DFT code, r²SCAN single point, 24 runs: from 7 s (21 atoms, 100 k-points, light settings) to 3.3 min (84 atoms, 32 k-points, spin-polarised, light settings) on 16 vCPUs (AMD EPYC), summing to 19 min.", "Our DFT code, r²SCAN relaxation, 6 runs (spin-polarised): from 33 s (21 atoms, 144 k-points, 6 steps) to 6.2 min (84 atoms, 45 k-points, 8 steps) on 16 vCPUs (AMD EPYC), summing to 20 min.", "Our DFT code, r²SCAN single point (21 atoms, 100 k-points, spin-polarised, light settings): 3.0 min on 16 vCPUs (AMD EPYC).", "Our DFT code, r²SCAN single point with band energies, 2 runs (84 atoms, 72 k-points, spin-polarised): 3.6 min (bands at 29 k-points) and 4.3 min (bands at 52 k-points) on 16 vCPUs (AMD EPYC).", "Our DFT code, r²SCAN single point with band energies (84 atoms, 12 k-points, bands at 12 k-points, spin-polarised): 61 s on 16 vCPUs (Intel Xeon).", "Our DFT code, r²SCAN+SOC single point with band energies (84 atoms, 12 k-points, bands at 12 k-points, with a search for the band edges over many further k-points): 12 min on 16 vCPUs (Intel Xeon).", "Together these used 17 vCPU-hours."]}}